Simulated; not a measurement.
{"formula": "RbVO2(SeO4)·3H2O", "space_group": "P2_1", "property": "effective masses", "method": {"name": "r²SCAN without spin–orbit coupling or phonons, as the bare bands' conductivity masses, averaged over each edge's carriers at 300 K", "program": "The DFT code and BoltzTraP2 26.3.1"}, "notes": ["A carrier's mass is the harmonic mean over directions.", "The distance to the next band is the least at one k-point, among the states within 0.1 eV of the edge.", "A density-of-states mass gives the effective density of states at 300 K, and can lie under the conductivity mass where a band isn't parabolic.", "Values are capped at 50 mₑ. A heavier mass is only rough, and the interpolation's noise can make it far too light.", "Coordinates of k are in the reciprocal axes of the conventional cell.", "The remaining notes are on the crystal's structure and ground state.", "In a chromate or an alkali metal's vanadate, the gap in r²SCAN can be too wide, as four were by 15 to 23% in our tests."], "caution": "Some of these results are doubtful; see the notes after them.", "values": {"electron_mass_mₑ": 3.7, "electron_masses_by_direction_mₑ": {"along a": 1.4, "along b": 27, "normal to the ab plane": 44}, "electron_density_of_states_mass_mₑ": 7.4, "effective_density_of_conduction_states_at_300_K_per_cm3": 5.1e+20, "conduction_bottom_at": "zone-boundary point k = (0.5, 0, 0)", "distance_to_the_next_conduction_band_eV": 0.0, "hole_mass_mₑ": 45, "hole_masses_by_direction_mₑ": {"along b": 26, "along [101]": 43, "at 5° from [10−1]": "over 50"}, "hole_density_of_states_mass_mₑ": 20, "effective_density_of_valence_states_at_300_K_per_cm3": 2.3e+21, "valence_top_at": "zone-boundary point k = (0, 0, 0.5)", "distance_to_the_next_valence_band_eV": 0.0}, "structure": {"cell": {"a": 6.376, "b": 9.924, "c": 6.855, "beta": 108.15}, "sites": [["Rb", "2a", 0.1795, 0.0012, 0.1766], ["V", "2a", 0.1239, 0.3469, 0.3886], ["H", "2a", 0.0258, 0.114, 0.6453], ["H", "2a", 0.1872, 0.6162, 0.2774], ["H", "2a", 0.2771, 0.5522, 0.6913], ["H", "2a", 0.3201, 0.4205, 0.8134], ["H", "2a", 0.3925, 0.6782, 0.0878], ["H", "2a", 0.4739, 0.203, 0.6876], ["Se", "2a", 0.4188, 0.8511, 0.7336], ["O", "2a", 0.047, 0.297, 0.1531], ["O", "2a", 0.066, 0.5594, 0.294], ["O", "2a", 0.1655, 0.8778, 0.5705], ["O", "2a", 0.1863, 0.2073, 0.5236], ["O", "2a", 0.2191, 0.4607, 0.6898], ["O", "2a", 0.3773, 0.7112, 0.2157], ["O", "2a", 0.4313, 0.401, 0.415], ["O", "2a", 0.4525, 0.6916, 0.7909], ["O", "2a", 0.4686, 0.9469, 0.9338]], "relaxed_in": "r²SCAN", "starting_structure": "a calculated one from the Materials Project"}, "ground_state": {"method": "r²SCAN", "program": "dft", "energy_above_hull_meV_per_atom": 1, "magnetic_order": "none"}, "notes_on_the_results": {"notes": ["Holes, whose edge lies at the zone-boundary point k = (0, 0, 0.5): 25.5 mₑ along b, 43.2 along [101] and 260 at 5° from [10−1], with a harmonic mean of 45.4. Their density-of-states mass, with all bands and valleys, is 20.2 mₑ. At the edge's own wavevector, the next band lies 0.07 eV lower. Among the states within 0.1 eV of the edge, that vertical distance falls to zero."], "on_the_method": {"known_error": "We have no test on bands as narrow as its electrons' and holes', whose masses depend strongly on the functional, and whose real carriers often hop as small polarons."}}, "run_times": {"this_property": ["r²SCAN single point with band energies, 5 runs (36 atoms, 24 k-points): from 23 s (bands at 50 k-points) to 83 s (bands at 320 k-points) on 16 vCPUs (AMD EPYC), summing to 4.3 min.", "r²SCAN single point with band energies (36 atoms, 24 k-points, bands at 1 k-point): 18 s on 4 vCPUs (AMD EPYC).", "BoltzTraP2, band interpolation and Boltzmann transport (36 atoms, 8 bands, 355 irreducible k-points): 5 s on 4 vCPUs (Intel Xeon).", "Together these used 71 vCPU-minutes."]}}